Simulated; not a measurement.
{"formula": "CrW2Te2Se4", "space_group": "Pc", "property": "magnetic moments under pressure", "method": {"name": "r²SCAN+rVV10, from cells of slightly less and more volume with the shape and atoms relaxed, at 0 K", "program": "dft", "known_error": "In our tests of r²SCAN on three strongly magnetic metals, the net moment's fall with pressure was within 12% of the measured one in two of them, but three times too small in YFe₂, and in 29 crystals whose d ln m/d ln V was 1 or more, another meta-GGA found no magnetic order in half, and typically differed by a factor of two in the rest."}, "notes": ["Its molecules, chains or layers are only weakly bound to one another, so the modulus, and any slope per GPa, is rough.", "The values leave out spin–orbit coupling.", "The remaining notes are on the crystal's structure and ground state.", "r²SCAN+rVV10 can give a metal moments that are too large, or that the real one lacks, and can choose the wrong order."], "caution": "The crystal's structure or ground state is in some doubt; see the notes after the results.", "structure": {"cell": {"a": 20.538, "b": 3.372, "c": 5.809, "beta": 95.51}, "sites": [["Cr", "2a", 0, 0.2426, 0], ["W", "2a", 0.3397, 0.25, 0.4461], ["W", "2a", 0.6586, 0.25, 0.2216], ["Te", "2a", 0.0905, 0.2504, 0.3654], ["Te", "2a", 0.9096, 0.2502, 0.3039], ["Se", "2a", 0.2593, 0.25, 0.0852], ["Se", "2a", 0.4201, 0.25, 0.1397], ["Se", "2a", 0.5782, 0.25, 0.528], ["Se", "2a", 0.739, 0.2499, 0.5825]], "relaxed_in": "r²SCAN+rVV10", "starting_structure": "a calculated one from the Alexandria database"}, "values": {"log_moment_slope_with_log_volume": 0.34, "hydrostatic_bulk_modulus_GPa": 35.5}, "ground_state": {"method": "r²SCAN+rVV10", "program": "dft", "energy_above_hull_meV_per_atom": 82, "magnetic_order": "antiferromagnetic"}, "notes_on_the_results": {"notes": ["With 2% less and more volume (steps of 0.02 in ln V), and the shape and atoms relaxed, in the same magnetic order, the pressure changes by +0.80 and −0.63 GPa, which is a bulk modulus of 35.5 GPa. Each 1% of volume changes a by 0.72%, b by 0.14% and c by 0.13%, and the angles too.", "The integral of the spin density's size, which is 0.40 μB per atom, changes by −0.79% when squeezed and by +0.58% when stretched, so d ln m/d ln V is 0.34.", "The remaining notes are on the crystal's structure and ground state.", "The crystal's structure is within 0.1 Å of space group R3m.", "The crystal's relaxation began in space group P3m1 with 9 atoms in the primitive cell, and didn't keep that symmetry.", "The ground state's bands, in r²SCAN+rVV10, touch or overlap only slightly, and that functional can close a real gap."]}, "run_times": {"this_property": ["r²SCAN+rVV10 relaxation in a fixed cell, 9 runs (36 atoms, 112 k-points, spin-polarised): from 2.9 min (1 step) to 8.2 min (5 steps) on 16 vCPUs (AMD EPYC), summing to 48 min."]}}